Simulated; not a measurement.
{"formula": "LaY2Te4", "space_group": "Cmcm", "property": "Bader charges", "method": {"name": "r²SCAN+rVV10, with Bader's analysis of the density", "program": "our DFT code", "known_error": "In our tests on over 100 crystals, our DFT code's and VASP's mean charges of an element differed by 0.01 e in the median, and by about 0.3 e at most, in perchlorates, where our DFT code's match a calculation with all the electrons."}, "notes": ["Sites are numbered by element in the order of the structure's list, and are given only where an element's atoms differ by 0.05 e or more.", "A Bader charge is not an oxidation state: in a salt it's usually smaller, and in an alloy it also counts how the atoms share the space.", "Our own script averages the atoms' charges, and gives any maximum of the density on a bond between two like atoms of a non-metal or metalloid to those atoms.", "Electrons between the atoms, as in an electride, count as an atom's unless the density has a maximum there.", "The values leave out spin–orbit coupling."], "structure": {"cell": {"a": 4.342, "b": 14.316, "c": 14.895}, "sites": [["La", "4c", 0, 0.121, 0.25], ["Y", "8f", 0, 0.3683, 0.0654], ["Te", "4a", 0, 0, 0], ["Te", "4c", 0, 0.4547, 0.25], ["Te", "8f", 0, 0.2736, 0.6205]], "relaxed_in": "r²SCAN+rVV10", "starting_structure": "a calculated one from the Alexandria database"}, "values": {"mean_charges_e": {"La": 1.68, "Y": 1.78, "Te": -1.31}, "charges_of_unlike_sites_e": {"Te1": -1.38, "Te2": -1.23, "Te3": -1.32}, "mean_basin_volumes_Å3": {"La": 24.5, "Y": 16.6, "Te": 43.4}}, "ground_state": {"method": "r²SCAN+rVV10", "program": "our DFT code", "energy_above_hull_meV_per_atom": 20, "magnetic_order": "none"}, "run_times": {"this_property": ["Our DFT code, r²SCAN+rVV10 single point with Bader charges (14 atoms, 192 k-points): 28 s on 16 vCPUs (AMD EPYC)."]}}